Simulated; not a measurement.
{"film": "Mo", "face": "Mo(110)", "precursor": "MoBr4", "co_reactants": ["Zn(C2H5)2"], "about": "A calculated cycle of thermal atomic layer deposition (ALD), in growth on one face of the film itself, so it says nothing of nucleation on another material. Its values are calculated, and use a measurement only where they say so. The precursor and the process may never have been tried, and volatility wasn't calculated. * marks an adsorbed species, (g) a gas and (s) a solid. Formulas show which atoms are joined, and no multiple bonds.", "caveat": "In rev-vdW-DF2's tests of this slab with Cl, CO and an adatom, a finer k-mesh than the energies' moved an energy of adsorption by up to 0.03 eV (1.5%), a wider cell (where the site was the same) by 0.02 eV (0.8%), and more held layers by 0.02 eV (0.9%), where the percentages are of those energies' mean size.", "series": ["Thermal ALD on Mo(110) with Zn(C2H5)2, in which the metal's precursor changes", "Thermal ALD on Mo(110) from MoBr4, in which the co-reactant changes", "Thermal ALD from MoBr4 and Zn(C2H5)2, in which the film or its face changes"], "conditions": "MoBr4 at 10 Pa for 2 s, then Zn(C2H5)2 at 100 Pa for 10 s, each followed by 5 s in vacuum.", "method": {"slab": "The slab was cut from the crystal at rev-vdW-DF2's lattice (a = 3.149 Å), and is 6.7 Å thick, with its lowest 50% of atoms held.", "dft": "Plane-wave PAW DFT in our DFT code. Each adsorbed fragment and each step was calculated alone on a slab about 11 to 14 Å wide. Learned potentials proposed poses and paths, and rev-vdW-DF2 gave the structures and the adsorbates' harmonic vibrations. r²SCAN+rVV10, optB88-vdW and RPBE are single points on those. optB88-vdW is close kin to rev-vdW-DF2, so their agreement shows little. RPBE has no dispersion, and can leave a molecule unbound on those structures, which acts as a false barrier to its landing, so its kinetics means little for bulky precursors.", "network": "The steps were listed by rule: the loss of each ligand, the scissions of small fragments, chosen transfers of H and of ligands, and the ways to volatile products. A step outside that list may be faster. A metal complex or silane that any of our cycles doses is taken only in the pose in which it lands, even where a step makes it on the face. Some have a form that is lower by 0.2 to about 2 eV, so such a step can be far too slow. No step here joins C* to C2*, which can matter. The co-reactant by itself runs on all this cycle's steps, which depend on the precursor's ligands, so its own deposit, and whether growth counts as self-limited, can differ greatly between cycles on one face.", "rates": "Harmonic transition-state theory, on the adsorbates' own modes less a saddle's lowest, with those under 50 cm⁻¹ raised to that, and ideal gases with their full entropy. There's no tunnelling, and equivalent paths count once. Diffusion and a molecule's landing in its adsorbed state are assumed to have no barrier. An atom joins or leaves a solid, with no barrier, as a bare adatom. On a flat face a lone one usually lies well above the solid, so the last ligand may leave more easily at a real step or island. A metal atom can also do so with one of the face's O, as at a kink, and in a further run with one halogen. Either can give etching, which may or may not be real. Where DFT's layers of a compound film's own elements, or of Al or Zn, gather into islands, atoms also pass straight between those and the solids, which can speed etching as well as growth, though a step's values are a lone adatom's. Other atoms first have to leave theirs.", "simulation": "Our own mean-field rate equations, with 15 sites a nm² and nothing fitted to measurements, ran from the clean face for up to 100 cycles. Residues can go on building up for thousands, so even a growth that isn't marked as still changing may later fall, or stop. By-products never return, one with a metal, Si or B but no C or H leaves no faster than its vapour pressure in that functional allows (where it isn't also a reactant, and the calculated solids and 100 Pa of O2 can make it up; RPBE's is often many powers of ten above the others', and can give false etching), and the face keeps its structure. In a cycle, residues stay on top and block the face, and a solid that their chemical potentials favour is only noted. The precursor was also run by itself, on the steps that all its cycles on this face share, and once more with its metal's carbides, nitrides, oxides and phosphides free to grow and one atomic layer of the film within reach. Any carbon of its own can also become graphite, with no barrier, in a third such run, and in no other. In those three its own O, and its N except on a nitride, are crowded as its other fragments are. No other solid has a surface of its own, so the model can miss the growth of an oxide that ends a real window. The cycles ended sooner only where they repeated exactly, or were very slow to integrate. Any others are marked as still changing if their deposit varied by over 5% plus 0.005 atoms a nm² in the last 30, unless they swing. A swing's mean can depend on the time steps. Bare foreign adatoms that are under 1e-20 a site name no solid, unless the face also holds islands of them, or bare carbon chains.", "crowding": "A fragment's binding weakens as in DFT's layers of it, or of one with the same two or more atoms other than H, and steeply beyond the densest, which a small cell can make too sharp for a large ligand. Any other, and NH3, is raised by the layer's spreading pressure times its van der Waals footprint, and if it's volatile by at most its binding. Any attraction in DFT's layers is left out, unless single atoms gather into islands. A gas with a calculated vapour pressure counts as volatile above 1e-4 Pa, a sharp switch that can itself start or stop the growth. Only this cycle's own layers lend their curves, so another cycle on this face may crowd the same fragment differently. A molecule that may lie on top of the layer takes almost no room, so one that evaporates slowly can pile up past a layer. A metal complex's saddle is raised as its reactants are, and any other by the mean of its two sides. There are no hydrogen bonds between unlike species, so NH3 and H2O are hindered too much. In 5678 of our rev-vdW-DF2 calculations of a fragment or a saddle in a layer of another, made after this rule was chosen, the mean rise was 0.52 eV, and 0.80 eV by this rule, whose mean error was 0.50 eV (77% of the rises' mean size). 40% of those layers were of O, CO, Cl or F, and 75% on pure metals. A full layer can jam, since a step's products need their whole size in it, which can give a false lack of growth. Growth can be very sensitive to those sizes: making one residue 7% smaller cut one cycle's a hundredfold, and giving fragments that differ only in H their own sizes, in place of one, moved some onsets by over 200 K, in several functionals alike. The model also assumes that H crowds only H, that bare metal atoms crowd only each other, that a co-reactant's own O, N, halogen, Si, B, Al or Zn species crowd only each other (but for O beside a halide or oxide precursor), and that all the rest crowd each other. In DFT's layers those groups do crowd each other. The assumption stands in for a real layer's defects and for reactions on top of it, so the groups' amounts can add up to more than a real face holds. One further run has a single group."}, "checks_against_measurements": ["This model missed our pass mark against published processes (70% of each outcome right, and temperatures within 50 K, better than guessing their median and 75% in order). So did an earlier version, whose cases guided its changes. It ran at its own doses, on flat faces, and is fitted to no case, but wasn't built blind to any. Growth counted, self-limited or not, at any temperature that the paper tried, unless one foreign solid stayed favoured. The figures are rev-vdW-DF2's. Its new cases are too few for a pass. Of 6 processes that grew the metal, it grew it in 3, but all of those are just old cases with one more dose. In 6 that grew an oxide or a nitride, it grew no metal, but nothing else either. For 7 precursors, its temperatures of decomposition were a mean 219 K from the published ones (42% of the absolute temperature; +162 K with its sign), or 120 K (23%; +40 K) if their carbon can become graphite, against 85 K for guessing their median. Many of the published ones are only upper bounds, and one is disputed. On the old cases, which are no test of the changes, it grew the metal in 19 of the 24 that did (RPBE in 4, and rev-vdW-DF2 in 2 if every adsorbate crowds every other), and wrongly in 3 of the 11 that didn't. It was off by 78 K (16%; +58 K) in 18 lowest reported temperatures of growth, against 47 K for guessing, and by 267 K (50%; +255 K) in 8 of decomposition, or 126 K (24%; +37 K) with graphite, against 86 K. Temperatures outside 50 to 650 °C count as those ends, and without graphite 9 of the 15 precursors didn't decompose below 650 °C. Most of the processes that grew the metal burn the ligands of Ru, Rh or Ir, and none confirms the model's growth from a chloride, or of a silicide or an aluminide.", "Against the tabulated enthalpies of 26 whole reactions of 12 precursors (halides, carbonyls and RuO₄), for each molecule of precursor, the mean absolute error was 1.57 eV (47% of the mean size) in rev-vdW-DF2, 1.59 (47%) in r²SCAN+rVV10, 1.94 (57%) in optB88-vdW and 1.76 (52%) in RPBE. Every one was too far uphill in every method, so the methods' spread doesn't show this error. VASP repeated three of them in all but RPBE, and was a further 0.05 to 0.36 eV uphill (2% to 13% of the error). In rev-vdW-DF2, 93 differences between them of over 0.3 eV (5.1 on average) were 15% off, and 95% had the right sign. So rev-vdW-DF2 missed our pass mark (0.5 eV and 15%). For 3 that burn two precursors' ligands, the mean absolute error was 5.53 eV (8.9% of the mean size) in rev-vdW-DF2, 4.46 (7.1%) in r²SCAN+rVV10, 5.67 (9.1%) in optB88-vdW and 4.88 (7.8%) in RPBE. So rev-vdW-DF2 missed our pass mark (the same).", "Against 15 barriers of small molecules on Ru, Rh, Ir and NiAl, derived from measurements (three are those of functionals that match molecular beams, one of them RPBE), the mean absolute error was 0.41 eV (46% of the mean size) in rev-vdW-DF2, 0.50 (55%) in r²SCAN+rVV10, 0.35 (39%) in optB88-vdW and 0.16 (18%) in RPBE. On average rev-vdW-DF2 put the 7 from the gas 0.56 eV (77%) too low, the 5 splittings on the surface 0.29 eV (31%) too low and the 3 recombinations 0.28 eV (22%) too high. In rev-vdW-DF2, 29 differences between them of over 0.2 eV (0.87 on average) were 58% off, and 86% had the right sign. So rev-vdW-DF2 missed our pass mark (0.2 eV and 25%, with differences under 50% off and 85% right in sign). RPBE met it. Trends between faces are barely tested. No measured case had a halogen, a precursor or a large ligand, or was on Mo or a silicide.", "Against 9 binding energies of H, O and small molecules on Ru, Rh and Ir, derived from measurements, the mean absolute error was 0.33 eV (29% of the mean size) in rev-vdW-DF2, 0.49 (43%) in r²SCAN+rVV10, 0.33 (29%) in optB88-vdW and 0.29 (25%) in RPBE. In rev-vdW-DF2, all of them were too strong. RPBE's error is mostly that of NH₃ and two alkanes, which it binds too weakly or not at all. In rev-vdW-DF2, 7 differences between them of over 0.2 eV (0.61 on average) were 25% off, and 100% had the right sign. So rev-vdW-DF2 missed our pass mark (0.2 eV and 25%, with differences under 50% off and 85% right in sign). Trends between faces are barely tested. No measured case had a halogen, a precursor or a large ligand, or was on Mo or a compound."], "this_network": {"fragments": 35, "steps": {"with a saddle": 34, "with no saddle on their lowest proposed path": 3, "with an estimated top": 6, "dropped, since a fragment of theirs falls apart by itself": 11, "left out for want of a value": 1}, "layers": 9, "left_out": ["ZnBr* + H* → Zn* + HBr*"]}, "how_steps_are_given": "Each functional's list is the reaction energy and the barrier (electronic, in eV), and log10 of the rate constant per second at 200, 300 and 400 °C. All are for the bare face, and count from reactants that lie apart, so crowding changes them. A rate is the constant times each reactant's coverage, and a landing's is for one site at its dose's pressure. The bonds and the prefactor are rev-vdW-DF2's, and the prefactor goes with the electronic barrier at 300 °C. The lists of fastest steps rank only scissions, chosen transfers and desorption, and not additions or most other reverse steps, which may be faster.", "cycle": {"simulation": "rev-vdW-DF2's at 400 °C", "outcome": "no growth of Mo, with solid C favoured", "route": "A closed route for one unit of film, which doesn't run at any useful rate. It's pieced together from the commonest steps in any of that simulation's cycles, with a preference for taking up a co-reactant and for ordinary by-products.", "net": {"reaction": "4 Zn(C2H5)2(g) + MoBr4(g) → Mo(s) + 4 Zn(C2H5)Br(g) + 4 C2H4(g) + 2 H2(g)", "electronic energy, and free energy at 200, 300 and 400 °C with each gas at 1 bar, in eV": {"rev-vdW-DF2": [-0.25, -3.97, -4.63, -5.28], "r²SCAN+rVV10": [0.37, -3.34, -4.0, -4.65], "optB88-vdW": [-0.17, -3.88, -4.54, -5.19], "RPBE": [-0.33, -4.05, -4.71, -5.36]}, "agreement": "The functionals agree on the sign at 300 °C, where they differ by up to 0.71 eV, or 16% of its mean size.", "by_other_methods": {"about": "Enthalpy at 298 K, partly from measurement. The gases and the solid's free atoms are in each method, in Gaussians, with rev-vdW-DF2's vibrations. The atoms condense by their elements' measured enthalpies of sublimation (CRC Handbook, 2000), and a compound forms from its elements in rev-vdW-DF2. It has no spin–orbit coupling, whose lowering of a heavy atom would put deposition further downhill. No rate or simulation uses it. Against the tabulated enthalpies of 12 reductions of gaseous halides and oxides by H₂, the mean absolute error was 0.46 eV (20% of the mean size) in ωB97M-V, 0.55 (23%) in ωB97M(2) and 0.35 (15%) in CCSD(T). So ωB97M-V missed our pass mark (0.5 eV and 15%). On the 26 reactions by which the slabs' methods were checked, the mean absolute error was 0.72 eV (21% of the mean size) in ωB97M-V, 0.85 (25%) in ωB97M(2) and 0.32 (9.4%) in CCSD(T). On the 3 that burn ligands, the mean absolute error was 1.68 eV (2.7% of the mean size) in ωB97M-V, 1.68 (2.7%) in ωB97M(2) and 0.32 (2.1%) in CCSD(T) (on the 1 that gave a value). No scored case had Rh or Ir.", "enthalpy_at_25_°C_eV": {"CCSD(T)": -1.73, "ωB97M-V": -1.89, "ωB97M(2)": -1.44}}}, "doses": [{"dose": "MoBr4", "sum": "MoBr4(g) → Mo(s) + 4 Br*", "steps": [{"step": "MoBr4(g) → MoBr4*", "rev-vdW-DF2": [-6.38, 0.0, 3.6, 3.6, 3.5], "r²SCAN+rVV10": [-6.63, 0.0, 3.6, 3.6, 3.5], "optB88-vdW": [-6.23, 0.0, 3.6, 3.6, 3.5], "RPBE": [-4.08, 0.0, 3.6, 3.6, 3.5]}, {"step": "MoBr4* → MoBr2* + 2 Br*, with no saddle by assumption", "note": "Many starts of MoBr4* fell apart as they relaxed on the learned potential PET-MAD, so the simulation lets it split and rejoin with no saddle, beside any path that has one. DFT didn't test that.", "reaction_energy_eV": {"rev-vdW-DF2": -0.76, "r²SCAN+rVV10": -0.69, "optB88-vdW": -0.8, "RPBE": -1.07}}, {"step": "MoBr2* → MoBr* + Br*", "rev-vdW-DF2": [-0.09, 0.23, 10.0, 10.5, 10.8], "r²SCAN+rVV10": [-0.15, 0.16, 10.8, 11.1, 11.3], "optB88-vdW": [-0.06, 0.29, 9.4, 9.9, 10.3], "RPBE": [-0.02, 0.43, 7.9, 8.7, 9.3], "bonds_at_the_saddle": "Mo–Br 3.33 Å", "log10_prefactor": 12.5}, {"step": "MoBr* → Mo* + Br*", "note": "Its lowest proposed path had no saddle. Any further barrier is the height of a pose on that path over the lowest one.", "rev-vdW-DF2": [-0.31, 0.0, 13.0, 13.1, 13.1], "r²SCAN+rVV10": [-0.32, 0.0, 13.0, 13.1, 13.1], "optB88-vdW": [-0.29, 0.0, 13.0, 13.1, 13.1], "RPBE": [-0.22, 0.0, 12.9, 12.8, 12.7], "log10_prefactor": 13.1}, {"step": "Mo* → Mo(s)", "reaction_energy_eV": {"rev-vdW-DF2": -1.12, "r²SCAN+rVV10": -1.18, "optB88-vdW": -1.03, "RPBE": -0.99}}]}, {"dose": "Zn(C2H5)2", "sum": "4 Zn(C2H5)2(g) + 4 Br* → 4 Zn(C2H5)Br(g) + 4 C2H4(g) + 2 H2(g)", "steps": [{"step": "Zn(C2H5)2(g) → Zn(C2H5)2*", "times": "4", "rev-vdW-DF2": [-1.69, 0.0, 4.9, 4.8, 4.8], "r²SCAN+rVV10": [-2.01, 0.0, 4.9, 4.8, 4.8], "optB88-vdW": [-1.71, 0.0, 4.9, 4.8, 4.8], "RPBE": [-0.44, 0.0, 4.9, 4.8, 4.5]}, {"step": "Zn(C2H5)2* → Zn(C2H5)* + C2H5*", "times": "4", "rev-vdW-DF2": [-0.85, 0.04, 12.4, 12.4, 12.4], "r²SCAN+rVV10": [-0.85, 0.09, 11.8, 12.0, 12.1], "optB88-vdW": [-0.76, 0.01, 12.6, 12.6, 12.6], "RPBE": [-0.85, 0.0, 13.0, 13.1, 13.1], "bonds_at_the_saddle": "Zn–C 2.63 Å", "log10_prefactor": 12.7}, {"step": "Zn(C2H5)* + Br* → Zn(C2H5)Br(g)", "times": "4", "note": "No minimum was found for Zn(C2H5)Br*, whose pieces stand for it.", "rev-vdW-DF2": [2.69, 2.69, -11.6, -6.8, -3.4], "r²SCAN+rVV10": [2.96, 2.96, -14.5, -9.2, -5.4], "optB88-vdW": [2.7, 2.7, -11.7, -6.9, -3.5], "RPBE": [1.7, 1.7, -1.1, 1.9, 4.0], "log10_prefactor": 16.9}, {"step": "C2H5* → C2H4* + H*", "times": "4", "rev-vdW-DF2": [-0.55, 0.3, 10.9, 11.3, 11.5], "r²SCAN+rVV10": [-0.61, 0.33, 10.5, 11.0, 11.3], "optB88-vdW": [-0.51, 0.34, 10.5, 10.9, 11.3], "RPBE": [-0.42, 0.35, 10.3, 10.8, 11.1], "bonds_at_the_saddle": "C–H 1.54 Å", "log10_prefactor": 13.9}, {"step": "C2H4* → C2H4(g)", "times": "4", "rev-vdW-DF2": [1.79, 1.79, -2.3, 1.1, 3.4], "r²SCAN+rVV10": [2.04, 2.04, -4.9, -1.0, 1.6], "optB88-vdW": [1.66, 1.66, -0.9, 2.2, 4.4], "RPBE": [0.95, 0.95, 6.7, 8.5, 9.7], "log10_prefactor": 16.9}, {"step": "2 H* → H2*, with no saddle by assumption", "times": "2", "note": "Many starts of H2* fell apart as they relaxed on the learned potential PET-MAD, so the simulation lets it split and rejoin with no saddle, beside any path that has one. DFT didn't test that.", "reaction_energy_eV": {"rev-vdW-DF2": 1.01, "r²SCAN+rVV10": 1.13, "optB88-vdW": 0.99, "RPBE": 0.95}}, {"step": "H2* → H2(g)", "times": "2", "rev-vdW-DF2": [0.4, 0.4, 10.5, 11.1, 11.6], "r²SCAN+rVV10": [0.49, 0.49, 9.5, 10.3, 10.9], "optB88-vdW": [0.35, 0.35, 11.0, 11.6, 11.9], "RPBE": [0.21, 0.21, 12.6, 12.8, 13.0], "log10_prefactor": 14.7}]}]}, "competing_reactions": {"fastest_steps_of_each_reactant_and_ligand": {"MoBr4*": [{"step": "MoBr4* → MoBr2* + 2 Br*, with no saddle by assumption", "values": "as above"}, {"step": "MoBr4* → MoBr* + 3 Br*", "note": "Its top isn't a converged saddle, but is held where a learned potential's was. In DFT further bonds parted beyond its top. No minimum was found for MoBr3*, whose pieces stand for it.", "rev-vdW-DF2": [-0.85, 0.0, 12.1, 12.1, 12.1], "r²SCAN+rVV10": [-0.84, 0.0, 12.2, 12.1, 12.1], "optB88-vdW": [-0.86, 0.0, 12.1, 12.1, 12.1], "RPBE": [-1.09, 0.0, 12.1, 12.1, 12.1], "log10_prefactor": 12.1}, {"step": "MoBr4* → MoBr4(g)", "rev-vdW-DF2": [6.38, 6.38, -49.0, -37.4, -29.2], "r²SCAN+rVV10": [6.63, 6.63, -51.6, -39.5, -31.0], "optB88-vdW": [6.23, 6.23, -47.4, -36.1, -28.1], "RPBE": [4.08, 4.08, -24.5, -17.1, -12.0], "log10_prefactor": 18.7}], "Zn(C2H5)2*": [{"step": "Zn(C2H5)2* → Zn(C2H5)* + C2H5*", "values": "as above"}, {"step": "Zn(C2H5)2* → Zn(C2H5)2(g)", "rev-vdW-DF2": [1.69, 1.69, -1.0, 2.0, 4.2], "r²SCAN+rVV10": [2.01, 2.01, -4.5, -0.8, 1.7], "optB88-vdW": [1.71, 1.71, -1.2, 1.9, 4.0], "RPBE": [0.44, 0.44, 12.2, 13.0, 13.1], "log10_prefactor": 16.9}], "C2H5*": [{"step": "C2H5* → C2H4* + H*", "values": "as above"}, {"step": "C2H5* → CH3CH* + H*", "rev-vdW-DF2": [-0.35, 0.59, 8.4, 9.3, 9.9], "r²SCAN+rVV10": [-0.38, 0.63, 7.9, 8.9, 9.6], "optB88-vdW": [-0.32, 0.63, 8.0, 8.9, 9.6], "RPBE": [-0.28, 0.63, 8.0, 9.0, 9.6], "bonds_at_the_saddle": "C–H 1.62 Å", "log10_prefactor": 14.5}, {"step": "C2H5* → CH2* + CH3*", "rev-vdW-DF2": [-0.38, 1.25, 1.6, 3.8, 5.4], "r²SCAN+rVV10": [-0.49, 1.35, 0.5, 2.9, 4.6], "optB88-vdW": [-0.35, 1.22, 1.9, 4.1, 5.6], "RPBE": [-0.28, 1.26, 1.4, 3.7, 5.3], "bonds_at_the_saddle": "C–C 2.16 Å", "log10_prefactor": 14.8}]}, "the_precursor_alone": {"about": "One dose and purge of the precursor on the clean face at 400 °C, in rev-vdW-DF2's simulation.", "gases_given_off_less_taken_up_per_nm2": {"MoBr4(g)": -1.8, "Br2(g)": 0.088}, "left_on_each_nm2": {"Br*": 7.2}, "one_of_its_routes": "MoBr4(g) → Mo(s) + 4 Br*", "steps": [{"step": "MoBr4(g) → MoBr4*", "values": "as above"}, {"step": "MoBr4* → MoBr2* + 2 Br*, with no saddle by assumption", "values": "as above"}, {"step": "MoBr2* → MoBr* + Br*", "values": "as above"}, {"step": "MoBr* → Mo* + Br*", "values": "as above"}, {"step": "Mo* → Mo(s)", "values": "as above"}]}, "by_thermodynamics": {"about": "Each reactant's most favourable overall reaction by itself or with the film, whatever its rate, among the calculated solids and this network's gases, by rev-vdW-DF2's free energy at 300 °C.", "MoBr4": {"reaction": "Mo(s) + MoBr4(g) → 2 MoBr2(s)", "electronic energy, and free energy at 200, 300 and 400 °C with each gas at 1 bar, in eV": {"rev-vdW-DF2": [-2.62, -1.41, -1.17, -0.94], "r²SCAN+rVV10": [-2.61, -1.39, -1.16, -0.92], "optB88-vdW": [-2.76, -1.55, -1.31, -1.08], "RPBE": [-1.09, 0.12, 0.36, 0.59]}, "agreement": "The functionals disagree on the sign at 300 °C, where they differ by up to 1.67 eV, or 167% of its mean size."}, "Zn(C2H5)2": {"reaction": "8 Mo(s) + Zn(C2H5)2(g) → 4 Mo2C(s) + Zn(s) + 5 H2(g)", "electronic energy, and free energy at 200, 300 and 400 °C with each gas at 1 bar, in eV": {"rev-vdW-DF2": [-1.86, -4.88, -5.28, -5.71], "r²SCAN+rVV10": [-1.35, -4.37, -4.78, -5.2], "optB88-vdW": [-1.65, -4.67, -5.07, -5.5], "RPBE": [-0.22, -3.24, -3.64, -4.07]}, "agreement": "The functionals agree on the sign at 300 °C, where they differ by up to 1.64 eV, or 35% of its mean size."}}, "decomposition_in_the_gas": {"method": "Single points in Gaussian bases in our DFT code, on PBE0-D3(BJ) structures, for the single steps that a search with the learned potential OrbMol-v2 found likeliest. Saddles have transition-state theory's rates, and bonds that break without one a ceiling, from rejoining at every collision. The rates are for 10 Pa of the vapour in 100 Pa of N2, and are forward ones alone, so less is lost where the products rejoin. Surfaces, chains and routes of several steps aren't counted, and can be far faster. Against 5 measured rates of silanes' and aluminium alkyls' eliminations at high pressure, the rates were off by a mean factor of 18.1 in ωB97M-V, 19.8 in PBE0-D3(BJ) and 86.0 in r²SCAN-D4. As free-energy barriers, in ωB97M-V, 8 differences between them of over 0.2 eV (0.68 on average) were 29% off, and 100% had the right sign. So ωB97M-V missed our pass mark (tenfold, with differences under 50% off and 85% right in sign). No transition metal's rate was checked, nor the slowing at low pressure. These rates aren't in the simulation.", "MoBr4": {"fastest_at_400_°C": "MoBr4 → MoBr3 + Br", "log10 of a ceiling on the calculated channels' forward rate per second at 200, 300 and 400 °C": {"ωB97M-V": [-12.1, -7.7, -4.7], "PBE0-D3(BJ)": [-14.4, -9.6, -6.3], "r²SCAN-D4": [-16.7, -11.4, -7.8], "ωB97M(2)": [-14.8, -9.8, -6.5], "CCSD(T)": [-13.7, -9.0, -5.8]}}, "Zn(C2H5)2": {"fastest_at_400_°C": "Zn(C2H5)2 → Zn(C2H5) + C2H5", "doubts": ["The total lacks Zn(C2H5)2 → Zn(CH3CH) + C2H6, which has no rate but may be faster."], "log10 of a ceiling on the calculated channels' forward rate per second at 200, 300 and 400 °C": {"ωB97M-V": [-8.5, -4.7, -1.7], "PBE0-D3(BJ)": [-8.0, -4.0, -0.7], "r²SCAN-D4": [-6.4, -2.9, 0.0], "ωB97M(2)": [-8.7, -5.0, -2.1], "CCSD(T)": [-8.4, -4.7, -2.1]}}}}, "simulated_growth": {"about": "Simulated every 25 °C. Growth is the metal's atoms a nm² in the last cycle, and counts from 0.15. It's unlimited, as in chemical vapour deposition, if it's over 30 or if a dose of the precursor by itself still deposits over a quarter as much after 200 to 1,900 s of it, on the shared steps, which lack any traps or routes that this cycle's add. That deposit may then still be changing, by tenfold or more. What one reactant deposits otherwise is named at about that share, and etching is a net loss of the metal. Such rates assume an endless supply of gas. Self-limited growth needn't be saturated, since the cycle may clear the residues that stop a reactant by itself. A window is where growth is self-limited, the metal's share of the deposit is within 9 at.% of the film's, the precursor doesn't go on depositing with its residues, and no foreign solid is named. One is named only if it's favoured at the end of every dose (in unlimited growth, of the precursor's), among the elements and the incomplete set of compounds, nearly all binary, that were calculated. The face also has to hold over one atom a nm² of each of its foreign elements, even if only in whole ligands, so a solid may be favoured within a window too. Of several, the one that gains most for each of its atoms is named, though another may be more stable. All four functionals put every checked deposition from a halide, a carbonyl or RuO4 too far uphill, by about half of its enthalpy's mean size, so a lack of growth, or etching, may be false even where they agree.", "doubt": "Zn leaves as fast as its vapour pressure in the model allows at 50 °C in rev-vdW-DF2; 200 °C in r²SCAN+rVV10. That rate is an upper bound, and the pressure can be several powers of ten off, so any etching, onset or end of growth there is unsure.", "rev-vdW-DF2": {"outcomes": {"50 °C": "no growth of Mo, with solid Mo2C favoured", "75 to 650 °C": "no growth of Mo, with solid C favoured"}, "°C": [100, 150, 200, 250, 300, 350, 400], "Mo in a cycle": [0, 0, 0, 0, 0, 0, 0], "Mo from the precursor alone": [0, 0, 0, 0, 0, 0.02, 0.054], "still_changing_in_the_last_cycle": "50 °C", "at_400_°C_where_the_cycles_give_no_growth": {"left_on_each_nm2": {"C2*": 6.7, "C*": 0.85}}}, "r²SCAN+rVV10": {"outcomes": {"50 °C": "no growth of Mo, with solid MoBr2 favoured", "75 to 650 °C": "no growth of Mo, with solid C favoured"}, "°C": [100, 150, 200, 250, 300, 350, 400], "Mo in a cycle": [0, 0, 0, 0, 0, 0, 0], "Zn in a cycle": [0, 0, -0.048, 0, 0, 0, 0], "Mo from the precursor alone": [0, 0, 0, 0, 0, 0, 0], "at_400_°C_where_the_cycles_give_no_growth": {"left_on_each_nm2": {"Zn*": 14, "C2*": 7.0, "C*": 0.39}}}, "optB88-vdW": {"outcomes": {"50 to 650 °C": "no growth of Mo, with solid C favoured"}, "°C": [100, 150, 200, 250, 300, 350, 400], "Mo in a cycle": [0, 0, 0, 0, 0, 0, 0], "Mo from the precursor alone": [0, 0, 0, 0, 0, 0.0088, 0.022], "at_400_°C_where_the_cycles_give_no_growth": {"left_on_each_nm2": {"C2*": 6.6, "C*": 1.0, "Zn(C2H5)*": 0.2}}}, "RPBE": {"outcomes": {"50 to 125 °C": "self-limited growth, with solid Mo2C favoured", "150 to 225 °C": "self-limited growth, with solid C favoured", "250 to 650 °C": "no growth of Mo, with solid C favoured"}, "°C": [100, 150, 200, 250, 300, 350, 400], "Mo in a cycle": [8.0, 7.5, 3.3, 0.075, 0.032, 0, 0], "Mo from the precursor alone": [0, 0, 0, 0, 0, -0.1, -1.0], "still_changing_in_the_last_cycle": "200 to 225 and 275 to 325 °C"}, "rev-vdW-DF2, if every adsorbate crowds every other": {"50 to 125 °C": "no growth of Mo, with solid MoBr2 favoured", "150 to 425 °C": "no growth of Mo", "450 °C": "unlimited growth", "475 to 500 °C": "no growth of Mo, with solid C favoured", "525 to 650 °C": "unlimited growth, with solid C favoured"}, "rev-vdW-DF2, if a metal atom can join or leave the film with one halogen, as at a kink": {"50 °C": "no growth of Mo, with solid Mo2C favoured", "75 to 650 °C": "no growth of Mo, with solid C favoured"}}, "one_simulated_cycle": {"about": "Cycle 100 of rev-vdW-DF2's simulation at 400 °C, on each nm². Only the largest amounts are given.", "doses": [{"dose": "MoBr4", "gases_given_off_less_taken_up": {}, "left_after_its_purge": {"C2*": 6.7, "C*": 0.85}}, {"dose": "Zn(C2H5)2", "gases_given_off_less_taken_up": {"Zn(g)": 0.021, "C2H6(g)": 0.02, "C2H4(g)": 0.02, "Zn(C2H5)2(g)": -0.02}, "left_after_its_purge": {"C2*": 6.7, "C*": 0.85}}]}, "simulated_window_up_to_400_°C": {"rev-vdW-DF2": "none", "r²SCAN+rVV10": "none", "optB88-vdW": "none", "RPBE": "none", "agreement": "No functional has one.", "rev-vdW-DF2, if every adsorbate crowds every other": "none", "rev-vdW-DF2, if the steps whose tops weren't found have no barrier": "none", "rev-vdW-DF2, if a metal atom can join or leave the film with one halogen, as at a kink": "none", "self-limited growth, without the window's other conditions": {"rev-vdW-DF2": "none", "r²SCAN+rVV10": "none", "optB88-vdW": "none", "RPBE": "50 to 225 °C"}}}